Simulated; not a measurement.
{"formula": "Sc4Ag2InGa", "space_group": "R-3m", "property": "orbital make-up of the electronic states", "method": {"name": "r²SCAN, with Löwdin's projections of the states", "program": "our DFT code", "known_error": "In our tests on 61 crystals, our DFT code and VASP agreed within 0.05 eV on a centre and 1 point on a share nine times in ten, but another choice of orbitals often changes a share by 10 to 60% of itself, and typically moves a centre by 0.1 eV, or by 0.3 for an early metal's d and 0.7 for a metal's p."}, "notes": ["Our DFT code projects the states on free atoms' orbitals, made orthogonal by Löwdin's method, and our own script averages over energy, so counts and shares are approximate.", "A shell's centre is the mean energy of the middle 80% of its filled states, over all its element's atoms, and its marks are the means around their 10% and 90% points. Its count includes its share of the bonds, so a formally empty shell has one too.", "Energies are from the Fermi level, and states are counted down to −12 eV, or −17 for Sc 3d, In 5s, In 5p, Ga 4s and Ga 4p. A shell may have gaps between its marks, so its centre is a mean and needn't be a level. Weight in a distant band can pull a mark far out, and the centre too.", "Densities of states are of both spins, and are converged to about 5%, except beside narrow peaks and in dips. Those at the Fermi level are averaged over about 0.1 eV, so beside a steep edge they take in its tail.", "The rest of the states lies in shells that aren't named, such as most elements' outer s, or in no orbital, as between the atoms. Most metals' empty p shells aren't projected on, so their neighbours' counts and shares take in part of that weight.", "The d shell of Sc is wide enough to take in part of the neighbours' states, so its weight in the filled states and at the Fermi level can be too high.", "These states are calculated without spin–orbit coupling, which would split In 5p."], "structure": {"cell": {"a": 4.865, "c": 23.79}, "sites": [["Sc", "6c", 0, 0, 0.1292], ["Sc", "6c", 0, 0, 0.3797], ["Ag", "6c", 0, 0, 0.2544], ["In", "3a", 0, 0, 0], ["Ga", "3b", 0, 0, 0.5]], "relaxed_in": "r²SCAN", "starting_structure": "a calculated one from the Alexandria database"}, "values": {"filled_shells": {"Sc 3d": {"electrons_per_atom": 1.8, "centre_eV": -1.8, "lower_mark_eV": -5.2, "upper_mark_eV": -0.3}, "Ag 4d": {"electrons_per_atom": 9.7, "centre_eV": -5.34, "lower_mark_eV": -5.6, "upper_mark_eV": -4.8}, "In 5s": {"electrons_per_atom": 1.3, "centre_eV": -6.09, "lower_mark_eV": -7.4, "upper_mark_eV": -3.1}, "In 5p": {"electrons_per_atom": 3.0, "centre_eV": -2.26, "lower_mark_eV": -5.0, "upper_mark_eV": -0.7}, "Ga 4s": {"electrons_per_atom": 1.3, "centre_eV": -6.52, "lower_mark_eV": -7.6, "upper_mark_eV": -3.6}, "Ga 4p": {"electrons_per_atom": 3.0, "centre_eV": -2.11, "lower_mark_eV": -4.7, "upper_mark_eV": -0.7}}, "states_at_the_fermi_level_per_eV_per_atom": 0.59, "mean_states_per_eV_per_atom_in_ranges_from_the_fermi_level": {"−1.5 to 0 eV": 0.59, "−0.3 to 0 eV": 0.45, "0 to 0.3 eV": 1.14, "0 to 1.5 eV": 1.04}, "shares_at_the_fermi_level_percent": {"Sc 3d": 82, "Ag 4d": 3, "In 5p": 2, "Ga 4p": 2, "the rest": 11}, "states_at_the_fermi_level_per_eV_per_atom_of_its_element": {"Sc 3d": 0.96, "Ag 4d": 0.067, "In 5s": 0.007, "In 5p": 0.1, "Ga 4s": 0.006, "Ga 4p": 0.1}}, "ground_state": {"method": "r²SCAN", "program": "our DFT code", "energy_above_hull_meV_per_atom": 7, "magnetic_order": "none"}, "notes_on_the_results": {"notes": ["Within 1.5 eV of the Fermi level the density of states, per eV and atom and averaged over about 0.1 eV, is highest (1.51) at the upper end of that range. Within 1.5 eV of the Fermi level it is lowest (0.41) at −0.15 eV."]}, "run_times": {"this_property": ["Our DFT code, r²SCAN single point with density of states (8 atoms, 9×9×9 k-mesh, 16×16×16 k-mesh for the density of states): 27 s on 16 vCPUs (AMD EPYC)."]}}